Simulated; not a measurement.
{"formula": "MgFeCrO4", "space_group": "P4_122", "property": "magnetic ground state among collinear orders", "method": {"name": "r²SCAN+U (U = 2.5 eV on Fe and 1 eV on Cr)", "program": "dft", "known_error": "On oxides and halides with a U in our tests, it told rightly whether a magnet has a net moment or is an antiferromagnet in 158 of 184, missed measured ordered moments by 0.3 μB on average, and gave an order to 10 of 11 that really have none. Its competing phases and elements may have used any of our builds. Put on one zero, their energies agreed within 0.13 meV per atom in nine of ten, but about one magnetic run in fifty ended in another state."}, "notes": ["The moments are spins alone, and a site's is that within a sphere whose radius is about 0.4 of its atom's shortest bond.", "A label such as O1 counts that element's sites, in the structure's order.", "In our tests on oxides, the gap in r²SCAN with a U missed measured ones by 0.5 eV on average, and was about as often too wide as too narrow."], "caution": "Some of these results are doubtful; see the notes after them.", "structure": {"cell": {"a": 5.94, "c": 8.41}, "sites": [["Mg", "4c", 0.2519, 0.2519, 0.375], ["Fe", "4a", 0, 0.2524, 0], ["Cr", "4b", 0.5, 0.2497, 0], ["O", "8d", 0.0214, 0.2536, 0.7584], ["O", "8d", 0.2544, 0.4797, 0.9869]], "relaxed_in": "r²SCAN+U (U = 2.5 eV on Fe and 1 eV on Cr)", "starting_structure": "a calculated one from the Open Quantum Materials Database"}, "values": {"magnetic_order": "ferrimagnetic", "kind_of_order_is_decided_in_this_method": true, "net_moment_μB_per_formula_unit": 2.0, "magnetisation_T": 0.31, "site_moments_μB": {"Fe": 4.01, "Cr": -2.45, "O1": 0.19, "O2": 0.1}, "list_of_orders": [{"order": "the ground state's order (spins opposed in none of the Cr–Cr pairs at 2.97 Å, all of the Cr–Fe pairs at 2.98 Å and none of the Fe–Fe pairs at 2.98 Å)", "energy_meV_per_magnetic_atom": -38}, {"order": "spins opposed in half of the Cr–Cr pairs at 2.97 Å, 3/4 of the Cr–Fe pairs at 2.98 Å and half of the Fe–Fe pairs at 2.98 Å", "energy_meV_per_magnetic_atom": -31}, {"order": "spins opposed in half of the Cr–Cr pairs at 2.97 Å, 3/4 of the Cr–Fe pairs at 2.98 Å and none of the Fe–Fe pairs at 2.98 Å", "energy_meV_per_magnetic_atom": -30}, {"order": "spins opposed in all of the Cr–Cr pairs at 2.97 Å, half of the Cr–Fe pairs at 2.98 Å and none of the Fe–Fe pairs at 2.98 Å", "energy_meV_per_magnetic_atom": -26}, {"order": "parallel spins", "energy_meV_per_magnetic_atom": 0}]}, "ground_state": {"method": "r²SCAN+U", "program": "dft", "energy_above_hull_meV_per_atom": 18}, "notes_on_the_results": {"notes": ["By their coarse meshes of k-points, the list's energies can be several meV off.", "Spins are opposed in all of the Cr–Fe pairs at 2.97 Å and in none of the Cr–Cr pairs at 2.97 Å.", "This is the lowest state found from 38 collinear starts. The list's distances and energies, per Fe or Cr atom, are from rougher runs with fewer k-points, on the structure relaxed from parallel spins. With the two compared states relaxed and with the full k-points, this state lies 39 meV per Fe or Cr atom below parallel spins. The list leaves out further states, from −26 up."]}}